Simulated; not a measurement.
{"formula": "BaPt3Au2", "space_group": "P6/mmm", "property": "relaxed structure and formation energy", "method": {"name": "r²SCAN", "program": "our DFT code", "known_error": "On alloys and other crystals with few anions or none in our tests, it missed measured formation enthalpies by 0.05 eV per atom and volumes by 1.5% on average. Its competing phases and elements may have used one too. Put on one zero, their energies agreed within 0.13 meV per atom in nine of ten, but about one magnetic run in fifty ended in another state."}, "notes": ["A learned potential took the relaxation's first steps, and DFT finished it. No distortion of lower symmetry was looked for, except any that an order of spins or orbitals brings, so the crystal may be unstable against one.", "The values with spin–orbit coupling rest on a further run, with no atom moved. All the others leave it out. In our tests on six compounds, our DFT code and VASP differed by 0.01 eV per atom on average in the coupling's effect on the formation energy.", "The hull is built from a list of measured and predicted phases of these elements, in the same method. Most of those were relaxed by a learned potential and then loosely by DFT, which in a few left the potential's cell as it was.", "In our tests the cohesive energies of 22 transition metals missed by 0.4 eV per atom on average, and a compound carries its elements' errors in proportion.", "The states at the Fermi level are averaged over about 0.1 eV.", "The formation energy is relative to bcc Ba, fcc Pt and fcc Au.", "Our list of phases has no other structure of this formula, so none was compared."], "values": {"formation_energy_eV_per_atom": -0.56, "energy_above_hull_meV_per_atom": 3, "cohesive_energy_eV_per_atom": 4.88, "band_gap_eV": 0.0, "states_at_fermi_level_per_eV_per_atom": 0.61, "unenhanced_sommerfeld_coefficient_mJ_per_K2_per_mol_of_atoms": 1.43, "density_g_per_cm3": 15.21, "volume_Å3_per_atom": 20.31, "magnetic_order": "none", "formation_energy_with_spin_orbit_eV_per_atom": -0.542, "band_gap_with_spin_orbit_eV": 0.0, "states_at_fermi_level_with_spin_orbit_per_eV_per_atom": 0.63, "dimensions_of_bonding": 3, "is_polar": false, "nearest_neighbours_Å": {"Pt–Au": 2.76, "Ba–Au": 3.24}, "neighbours": {"Ba": "6 Au at 3.24 Å and 12 Pt at 3.59 Å", "Pt": "4 Au at 2.76 Å, 4 Pt at 2.81 Å and 4 Ba at 3.59 Å [icosahedron]", "Au": "6 Pt at 2.76 Å, 3 Ba at 3.24 Å and 3 Au at 3.24 Å"}, "lowest_mixture_of_other_formulas": [{"formula": "Ba2Pt5Au5", "space_group": "Pmmm", "share_of_atoms": 0.8, "formation_energy_eV_per_atom": -0.563, "structure_is_from": "Alexandria"}, {"formula": "BaPt5", "space_group": "P6/mmm", "share_of_atoms": 0.2, "formation_energy_eV_per_atom": -0.566, "structure_is_from": "the Materials Project"}], "energy_above_that_mixture_meV_per_atom": 3}, "structure": {"cell": {"a": 5.613, "c": 4.466}, "sites": [["Ba", "1a", 0, 0, 0], ["Pt", "3g", 0.5, 0, 0.5], ["Au", "2c", "1/3", "2/3", 0]], "relaxed_in": "r²SCAN", "before_relaxation": {"source": "a calculated one from the Open Quantum Materials Database", "space_group": "P6/mmm", "cell": {"a": 5.644, "c": 4.499}, "sites": [["Ba", "1a", 0, 0, 0], ["Pt", "3g", 0.5, 0, 0.5], ["Au", "2c", "1/3", "2/3", 0]]}}, "notes_on_the_results": {"notes": ["The relaxed crystal is itself among the listed phases, one from OQMD.", "No lower state came from starting with parallel spins."]}, "run_times": {"relaxation_and_ground_state": ["The learned potential PET-MAD, first guess at the structure, which DFT may not use (6 atoms): 9 s on 4 vCPUs (Intel Xeon).", "Our DFT code, r²SCAN single point, 5 runs (6 atoms): from 4 s (80 k-points, spin-polarised) to 16 s (891 k-points) on 4 vCPUs (Intel Xeon), summing to 59 s.", "Our DFT code, r²SCAN relaxation (6 atoms, 441 k-points, 5 steps): 11 s on 4 vCPUs (Intel Xeon Platinum 8488C).", "Our DFT code, r²SCAN single point with band energies (6 atoms, 441 k-points, bands at 166 k-points): 11 s on 4 vCPUs (Intel Xeon 6975P-C).", "Our DFT code, r²SCAN single point with density of states (6 atoms, 175 k-points, 1,400-point k-mesh for the density of states): 24 s on 4 vCPUs (AMD EPYC 7R13).", "Our DFT code, r²SCAN+SOC single point with density of states (6 atoms, 175 k-points, 1,400-point k-mesh for the density of states): 16 s on 16 vCPUs (AMD EPYC).", "Together these used 12 vCPU-minutes."]}}